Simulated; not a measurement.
{"step": "AlH2(N(CH3)3)* → AlH(N(CH3)3)* + H*", "face": "θ-CuAl₂(001)", "about": "Part of a network of reactions for the thermal atomic layer deposition of CuAl2 on itself. The slab was cut from the crystal at rev-vdW-DF2's lattice (a = 6.044, c = 4.870 Å), and is 7.1 Å thick, with its lowest 55% of atoms held and Al outermost. In rev-vdW-DF2 it had the lowest surface energy of 29 endings of 9 low-index faces that aren't polar, each in its smallest cell, at chemical potentials midway between those of the film's equilibria with its two neighbouring solids. In rev-vdW-DF2's tests of this slab with Cl, CO and an adatom, a finer k-mesh than the energies' moved an energy of adsorption by up to 0.07 eV (5.8%), a wider cell (where the site was the same) by 0.02 eV (1.8%), and more held layers by 0.10 eV (8.0%), where the percentages are of those energies' mean size. The film is taken to be this form of the crystal, though it may grow in another, or be amorphous.", "method": "Plane-wave PAW DFT in our DFT code. rev-vdW-DF2 made the structures and vibrations, from starts that learned potentials proposed, and r²SCAN+rVV10, optB88-vdW and RPBE are single points on those structures. optB88-vdW is close kin to rev-vdW-DF2, so their agreement shows little, and RPBE has no dispersion, so it binds large fragments too weakly. A star marks what is adsorbed. Each fragment is alone in its cell on a clean face, where a film that grows is crowded and rough. Energies are electronic, with no zero-point energy unless they say so. The slab is Al64Cu24, with its lowest 48 atoms held, in a cell of 1.46 nm² by 25 Å, with a dipole correction. Its k-mesh is 3×3 for structures and 3×3 for energies, which are extrapolated from a Gaussian smearing of 0.2 eV. Each energy had a search for lower electronic states. rev-vdW-DF2's also tested for a magnet, and the other methods have spin only where it found one. Wavenumbers are with the slab held still, so by the reduced mass the stretch of a bond to one of its atoms is too low, by up to about half where that atom is much the lighter. Reactants and products are each at their lowest found, and apart, from runs that aren't among those timed here. Atoms count as bonded within 1.22 times the sum of their covalent radii plus 0.1 Å, and hollows of different stacking aren't told apart.", "search": "The learned potential PET-MAD began 18 scans and 40 guesses with the bonds half made, and refined the lowest, which it also tried at 24 other places. Another learned potential climbed from 32 copies of the lowest tops. DFT tried 3 of the lowest paths, and a lower one may exist. Moves between sites and conformers are taken to be faster than the step. One calculator jumped between all these structures, which is the likely cause of any warning on its trajectory's energy.", "known_errors": ["Against 15 barriers of small molecules on Ru, Rh, Ir and NiAl, derived from measurements (three are those of functionals that match molecular beams, one of them RPBE), the mean absolute error was 0.41 eV (46% of the mean size) in rev-vdW-DF2, 0.50 (55%) in r²SCAN+rVV10, 0.35 (39%) in optB88-vdW and 0.16 (18%) in RPBE. On average rev-vdW-DF2 put the 7 from the gas 0.56 eV (77%) too low, the 5 splittings on the surface 0.29 eV (31%) too low and the 3 recombinations 0.28 eV (22%) too high. In rev-vdW-DF2, 29 differences between them of over 0.2 eV (0.87 on average) were 58% off, and 86% had the right sign. So rev-vdW-DF2 missed our pass mark (0.2 eV and 25%, with differences under 50% off and 85% right in sign). RPBE met it. Trends between faces are barely tested. No measured case had a halogen, a precursor or a large ligand, or was on Mo or a silicide.", "In all 26 whole reactions that were checked against tabulated enthalpies (of metal halides, carbonyls and RuO₄), all four methods put the way from the gaseous precursor to the film too far uphill, by a mean 1.6 to 1.9 eV a molecule (47% to 57% of the mean size). Their spread doesn't show this error, and how it's shared among the steps is unknown.", "A random 162 steps were searched again on PET-MAD alone, about three times as hard and from another seed. In rev-vdW-DF2 its top was over 0.1 eV lower (about 14% of a typical barrier) in 24, and that much higher in 11. Only 10 of the lower ones were converged saddles that lead to the products, and those were at most 0.5 eV lower.", "As a test of the program alone, VASP made r²SCAN+rVV10 single points on the same structures for 1099 steps of smaller fragments without spin. Its barriers differed from our DFT code's by a mean 0.004 eV (0.6% of their mean size), and by at most 0.03."], "outcome": "The top is a saddle that was converged on DFT's forces, with a negative curvature along its mode. DFT relaxations from its two sides gave the structures before and after it. Those could stop at 0.05 eV/Å, so either may be a shelf and no true minimum.", "top_above_the_reactants_eV": {"rev-vdW-DF2": 0.53, "r²SCAN+rVV10": 0.51, "optB88-vdW": 0.44, "RPBE": 0.53, "range": "0.09 eV, 18% of their mean size (0.09 eV without RPBE)"}, "reaction_energy_eV": {"rev-vdW-DF2": 0.28, "r²SCAN+rVV10": 0.39, "optB88-vdW": 0.25, "RPBE": 0.19, "range": "0.20 eV, 72% of their mean size (0.14 eV without RPBE)", "signs": "agree"}, "rates": {"about": "By transition-state theory, at kT/h over the highest in free energy of the top and the two sides, with no tunnelling, diffusion or count of equivalent paths. Where two fragments meet, a constant is per site, and is to be multiplied by both coverages. The adsorbate's atoms vibrate harmonically on a rigid slab, with imaginary modes and those under 50 cm⁻¹ raised to that, which understates the entropy of what is loosely bound.", "°C": [200, 300, 400], "forward": {"rev-vdW-DF2_zero_point_change_to_the_top_eV": -0.05, "rev-vdW-DF2_prefactor_over_the_top_at_300_°C_per_s": "1.1e+13", "log10_rate_constant_per_s": {"rev-vdW-DF2": [7.8, 8.8, 9.5], "r²SCAN+rVV10": [8.1, 9.0, 9.7], "optB88-vdW": [8.8, 9.6, 10.2], "RPBE": [7.9, 8.8, 9.5], "range": [1.0, 0.8, 0.7], "range_without_RPBE": [1.0, 0.8, 0.7]}}, "backward": {"rev-vdW-DF2_zero_point_change_to_the_top_eV": -0.02, "rev-vdW-DF2_prefactor_over_the_top_at_300_°C_per_s": "4.9e+12", "log10_rate_constant_per_s": {"rev-vdW-DF2": [10.1, 10.6, 10.9], "r²SCAN+rVV10": [11.6, 11.8, 12.0], "optB88-vdW": [10.8, 11.1, 11.4], "RPBE": [9.2, 9.8, 10.3], "range": [2.4, 2.0, 1.7], "range_without_RPBE": [1.5, 1.2, 1.1]}}}, "in_rev-vdW-DF2": {"apart": {"AlH2(N(CH3)3)*": "Al to 4 Al and 1 Cu; H to 1 Al (×2)", "AlH(N(CH3)3)*": "Al to 4 Al and 1 Cu; H to 1 Al", "H*": "H to 1 Al"}, "along_the_path": {"before": {"eV_against_the_top_on_the_structures_mesh": -0.4, "parting_Al1–H15_Å": 1.95, "bonded": "Al to 4 Al; H to 1 Al (×2)"}, "top": {"eV_against_the_top_on_the_structures_mesh": 0.0, "parting_Al1–H15_Å": 4.13, "bonded": "Al to 3 Al; H to 1 Al (×2)"}, "after": {"eV_against_the_top_on_the_structures_mesh": -0.23, "parting_Al1–H15_Å": 4.9, "bonded": "Al to 3 Al; H to 2 Al; H to 1 Al"}}, "at_the_top": {"bonds_to_the_slab_Å": {"Al1–Al(s)": [2.53, 2.53, 2.91], "H15–Al(s)": [1.64], "H16–Al(s)": [1.82]}, "own_bonds_Å": {"Al1–N6": 2.06, "C2–N6": 1.48, "N6–C7": 1.48, "N6–C11": 1.49, "Al1–H16": 1.72}, "bader_charge_e": "not given, as its basins were doubtful", "work_function_eV": {"clean": 4.06, "with_it": 2.8}, "largest_move_of_a_slab_atom_Å": 0.78, "wavenumbers_cm-1": "402i 38 51 56 106 145 174 238 248 281 288 297 331 409 410 431 496 535 796 980 983 1030 1034 1080 1082 1213 1227 1231 1361 1389 1390 1423 1428 1431 1433 1451 1452 1461 1589 2920 2922 2927 3006 3007 3008 3033 3036 3038", "structure_Å": "Al1 0.00 0.00 1.79; C2 0.66 -1.10 4.40; H3 1.59 -1.43 3.93; H4 -0.12 -1.85 4.21; H5 0.81 -1.00 5.49; N6 0.25 0.20 3.83; C7 -1.03 0.65 4.44; H8 -0.90 0.77 5.53; H9 -1.81 -0.10 4.24; H10 -1.33 1.60 3.99; C11 1.31 1.22 4.05; H12 2.23 0.88 3.56; H13 1.48 1.35 5.13; H14 1.00 2.17 3.60; H15 2.92 2.91 1.48; H16 -1.22 -1.22 1.86; Al(s) 1.85 -0.97 0.36; Al(s) -1.71 -1.71 0.18; Al(s) -0.97 1.85 0.37; Al(s) 2.39 2.39 0.02"}}, "notes_on_the_results": {"doubts": ["The top moves an atom of the slab by 0.78 Å, so it doesn't simply lie on the face as that was cut."]}, "run_times": ["a search for a fragment's poses with the learned potential PET-MAD (104 atoms): 805 s on 16 vCPUs (AMD EPYC).", "a search for a step's saddles with the learned potential PET-MAD (104 atoms): 1,642 s on 16 vCPUs (AMD EPYC).", "rev-vdW-DF2 search for a saddle and its ends in our DFT code, with the learned potential PET-MAD choosing the steps, 2 runs (104 atoms): 478 to 1,953 s each on 16 vCPUs (AMD EPYC).", "rev-vdW-DF2 relaxation of a slab in our DFT code (88 atoms): 45 s on 16 vCPUs (AMD EPYC).", "rev-vdW-DF2 single point on a slab in our DFT code, with a search for lower electronic states, 3 runs (88 to 104 atoms): 29 to 375 s each on 16 vCPUs (AMD EPYC).", "r²SCAN+rVV10 single point on a slab in our DFT code, with a search for lower electronic states, 2 runs (88 to 104 atoms): 112 to 141 s each on 16 vCPUs (AMD EPYC).", "optB88-vdW single point on a slab in our DFT code, with a search for lower electronic states, 2 runs (88 to 104 atoms): 32 to 82 s each on 16 vCPUs (AMD EPYC).", "RPBE single point on a slab in our DFT code, with a search for lower electronic states, 2 runs (88 to 104 atoms): 34 to 48 s each on 16 vCPUs (AMD EPYC).", "searches for saddles and their ends with a learned potential, and not DFT (104 atoms): 34 s on one shared H100.", "rev-vdW-DF2 force constants of an adsorbate by finite differences in our DFT code, 3 runs (104 atoms): 1,043 to 1,211 s each on 16 vCPUs (AMD EPYC)."]}